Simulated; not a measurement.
{"formula": "Ir4Si5", "space_group": "P2_1/m", "property": "lattice thermal conductivity", "of": {"temperature_K": 300}, "method": {"name": "the phonons' Boltzmann equation with three-phonon, four-phonon and isotope scattering but none by electrons, and wave-like tunnelling between branches, on forces from r²SCAN", "program": "The DFT code, phono3py 4.13 and FourPhonon 1.3, with our own scripts for the force constants", "known_error": "In our test on six metals, against the lattice's part in published calculations that have the electrons' scattering, three came within 15% and three were about 2 to 4 times too high, and four carbides and nitrides that we checked for their high values were 4 to 9 times too high."}, "notes": ["The conductivity is a mean over directions, for the perfect lattice as it is at 0 K, whether or not that survives to this temperature.", "The force constants were fitted to the forces in 78 randomly displaced supercells, without the long-range forces of Born charges, which need a gap.", "In r²SCAN the crystal has no gap, or one of under 0.1 eV. Heat that electrons carry, which is most of a good metal's, is left out, and so is their scattering of phonons. In our test, InAs, InSb and black phosphorus, whose calculated gaps are under 0.1 eV, came within 13% of their measured conductivities. Cu, TiC and θ-TaN came within 15% of the lattice's part in published calculations that have that scattering, but W was 4 times as high. Al was about 2 to 3.5 times as high as published even without it. TiN, HfN, TaC and NbC, which were checked for their high values, were 4 to 9 times as high as published lattice parts.", "The strongest bonds set the cubic forces' share, which says little of a loosely held atom.", "The carriers' medians are weighted by the heat that each mode carries, and that of the free path needn't be the product of the other two. These medians follow whichever modes still carry the heat, so more scattering can raise them.", "Branches are counted from the lowest at each wavevector.", "The phonons' mesh has 351 wavevectors, and a listed mode's share of the heat is that of all its equivalent wavevectors together. The modes nearest Γ also stand for the longer waves that the mesh misses, so their shares, and those of the lowest frequencies, depend on the mesh.", "Tunnelling between branches is in the conductivity, and is left out of the shares of the heat and of the medians.", "The grains' walls are taken to scatter every phonon. The values by axis within one grain have the bulk crystal's tunnelling.", "An element's sites are numbered in the order in which the structure lists them.", "The heat capacity and the diffusivity too are the vibrations' alone.", "The supercells' electrons are smeared by 0.2 eV, which weakens any anomaly that comes from the Fermi surface.", "Wavevectors q are in the reciprocal axes of the conventional cell.", "The values leave out spin–orbit coupling."], "caution": "The crystal's structure or ground state is in some doubt; see the notes after the results.", "values": {"conductivity_W_per_m_K": 8.1, "conductivity_by_axis_W_per_m_K": {"a": 8.9, "b": 7.2, "c": 8.1}, "isotopically_pure_conductivity_W_per_m_K": 8.1, "conductivity_in_100_nm_grains_W_per_m_K": 4.9, "conductivity_by_axis_within_one_100_nm_grain_W_per_m_K": {"a": 5.4, "b": 4.7, "c": 4.7}, "frequency_below_which_heat_is_carried_in_100_nm_grains_cm-1": {"50%": 77, "90%": 146}, "percent_of_heat_by_the_lowest_three_branches_in_100_nm_grains": 42, "lattice_thermal_diffusivity_mm2_per_s": 3.3, "isochoric_heat_capacity_MJ_per_m3_K": 2.48, "heat_carriers": {"median_free_path_nm": 50, "median_speed_km_per_s": 2.5, "median_lifetime_ps": 20, "percent_of_heat_capacity_that_carries_half_the_heat": 0.98}, "frequency_below_which_heat_is_carried_cm-1": {"50%": 61, "90%": 131}, "percent_of_heat_by_frequency_cm-1": {"0 to 40": 27, "40 to 60": 23, "60 to 80": 19, "80 to 100": 9, "100 to 120": 8, "120 to 140": 6, "140 to 160": 3, "over 160": 4}, "percent_of_heat_by_branch": {"1": 19, "2": 19, "3": 15, "4": 7, "5": 10, "6": 2, "7 to 54": 27}, "modes_that_carry_the_most_heat": [{"branch": 3, "at": "q = (1/9, 0, 0)", "equivalent_wavevectors": 2, "frequency_cm-1": 34, "speed_km_per_s": 5.2, "lifetime_ps": 81, "percent_of_heat": 3.6}, {"branch": 5, "at": "q = (0, 0, 1/3)", "equivalent_wavevectors": 2, "frequency_cm-1": 55, "speed_km_per_s": 5.4, "lifetime_ps": 44, "percent_of_heat": 3.4}, {"branch": 3, "at": "q = (0, 1/13, 0)", "equivalent_wavevectors": 2, "frequency_cm-1": 36, "speed_km_per_s": 4.8, "lifetime_ps": 68, "percent_of_heat": 3.1}, {"branch": 5, "at": "q = (0, 1/13, 1/3)", "equivalent_wavevectors": 4, "frequency_cm-1": 62, "speed_km_per_s": 4.9, "lifetime_ps": 27, "percent_of_heat": 2.6}, {"branch": 3, "at": "q = (1/9, 1/13, 0)", "equivalent_wavevectors": 4, "frequency_cm-1": 51, "speed_km_per_s": 4.7, "lifetime_ps": 30, "percent_of_heat": 2.1}, {"branch": 4, "at": "q = (1/9, 0, −1/3)", "equivalent_wavevectors": 2, "frequency_cm-1": 56, "speed_km_per_s": 4.9, "lifetime_ps": 34, "percent_of_heat": 1.9}, {"branch": 2, "at": "q = (1/9, 0, 0)", "equivalent_wavevectors": 2, "frequency_cm-1": 20, "speed_km_per_s": 3.2, "lifetime_ps": 110, "percent_of_heat": 1.8}, {"branch": 2, "at": "q = (0, 1/13, 1/3)", "equivalent_wavevectors": 4, "frequency_cm-1": 36, "speed_km_per_s": 3.0, "lifetime_ps": 41, "percent_of_heat": 1.5}], "heat_capacity_weighted_anharmonic_linewidth_percent_of_frequency": 1.1, "cubic_forces_at_classical_thermal_displacements_percent_of_harmonic": 14, "four_phonon_percent_of_heat_carrying_phonons_scattering": 5, "tunnelling_percent_of_conductivity": 3}, "structure": {"cell": {"a": 5.912, "b": 3.622, "c": 12.376, "beta": 100.14}, "sites": [["Ir", "2e", 0.1043, 0.25, 0.2733], ["Ir", "2e", 0.2177, 0.25, 0.0489], ["Ir", "2e", 0.2948, 0.25, 0.7306], ["Ir", "2e", 0.2995, 0.25, 0.5009], ["Si", "2e", 0.0296, 0.25, 0.8583], ["Si", "2e", 0.4677, 0.25, 0.2246], ["Si", "2e", 0.4944, 0.25, 0.922], ["Si", "2e", 0.6438, 0.25, 0.6371], ["Si", "2e", 0.8917, 0.25, 0.4256]], "relaxed_in": "r²SCAN", "starting_structure": "a calculated one from the Materials Project"}, "ground_state": {"method": "r²SCAN", "program": "dft", "energy_above_hull_meV_per_atom": 0, "magnetic_order": "none"}, "notes_on_the_results": {"notes": ["The conductivity would be 5% higher without four-phonon scattering, and 1% lower in the relaxation-time approximation.", "Our own correction for the longest sound waves, which phono3py's mesh samples poorly, gives 14% of the conductivity.", "Tunnelling isn't calculated again for the mean values without four-phonon scattering, with one isotope of each element and in grains, but is held at 0.20 W/(m K).", "By the fitted force constants, the lowest optical mode at Γ is 60 cm⁻¹, moving the atoms mostly along b, with 91% of its kinetic energy on Ir (64% on Ir4 and 18% on Ir2); and the lowest mode of the waves that double the cell, at q = (0, 0, 1/2), is 36 cm⁻¹, moving the atoms mostly along b, with 86% of its kinetic energy on Ir (45% on Ir4 and 23% on Ir1) and 14% on Si. Under 40 cm⁻¹ the fit can be off by tens of cm⁻¹, and can hide a weak instability.", "A separate calculation of its harmonic spectrum, by frozen waves, found no imaginary mode at its own wavevectors.", "The remaining notes are on the crystal's structure and ground state.", "Learned potentials relaxed some other structures of this formula and put them higher, and DFT didn't calculate them, so one may still be lower."]}, "run_times": {"this_property": ["Drawing of randomly displaced supercells: 2 s on 4 vCPUs (AMD EPYC).", "r²SCAN single point, 82 runs: from 21 s (54 atoms, 24 k-points) to 2.3 min (90 atoms, 36 k-points) on 16 vCPUs, summing to 56 min.", "phono3py and FourPhonon, phonon Boltzmann transport with three-phonon scattering and randomly sampled four-phonon processes, after a fit of force constants to given forces (18 atoms, 351 three-phonon q-points): 4.0 min on 16 vCPUs (AMD EPYC).", "Together these used 16 vCPU-hours."]}}